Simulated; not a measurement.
{"formula": "Hf2Pt3", "space_group": "I4/mmm", "property": "electron–phonon coupling and superconductivity", "method": {"name": "An attempt at harmonic phonons and their coupling to the electrons by linear response in PBEsol, with spin–orbit coupling", "program": "dft", "known_error": "In our tests on 11 heavy superconductors it gave 0.4 to 3.4 times the measured transition temperatures, and typically 0.8 times."}, "notes": ["The second relaxation has no spin–orbit coupling.", "It's in PBEsol since we don't run r²SCAN's linear response with spin–orbit coupling."], "structure": {"cell": {"a": 3.463, "c": 14.693}, "sites": [["Hf", "4e", 0, 0, 0.3891], ["Pt", "2a", 0, 0, 0], ["Pt", "4e", 0, 0, 0.1945]], "relaxed_in": "r²SCAN", "starting_structure": "a calculated one from the Materials Project"}, "values": {"electron_phonon_coupling_lambda": null, "superconducting_temperature_K": null}, "ground_state": {"method": "r²SCAN", "program": "dft", "energy_above_hull_meV_per_atom": 15, "magnetic_order": "none"}, "notes_on_the_results": {"notes": ["No value is given. In PBEsol it has an imaginary harmonic phonon, of 4.4i meV at q = (0.4, 0.4, 0) in the reciprocal axes of the cell that is given. The crystal may distort, or be held by its atoms' own motion, or the functional may be wrong. A mode this small can also come from too few k-points. In that phonon, Pt has 86% of the atoms' mean square displacement and Hf 14%. That displacement is 100% in the plane of a and b. Of the mean square motion between Pt and its nearest neighbours (Hf and Pt), 9% is along the bonds and the rest across them. For the linear response, the crystal was first relaxed again in PBEsol, where its volume is 1.9% smaller."]}, "run_times": {"this_property": ["PBEsol single point, 2 runs (5 atoms): 5 s (100 k-points) and 8 s (1,125 k-points) on 4 vCPUs (AMD EPYC).", "PBEsol relaxation (5 atoms, 512 k-points, 6 steps): 12 s on 4 vCPUs (AMD EPYC).", "PBEsol+SOC DFPT electron–phonon coupling with its ground state, Boltzmann resistivity and Eliashberg equations, stopped early after an imaginary phonon (5 atoms, 200 k-points, 25-point q-mesh): 6.1 min on 60 vCPUs (Intel Xeon).", "Together these used 6.2 vCPU-hours."]}}